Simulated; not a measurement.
{"material": "amorphous Pr₀.₇Al₀.₃O₁.₅ on GaN", "family": "amorphous insulators on GaN and silicon carbide", "design": {"channel": "GaN", "host": "Pr", "guest": "Al", "share": 0.3, "nitrogen": 0}, "what": "one cell of amorphous Pr₀.₇Al₀.₃O₁.₅", "formula": "Al12Pr28O60", "method": "Quenched from the melt with the learned potential PET-MAD, which also gave the vibrations, and relaxed with its cell in r²SCAN (our DFT code). The gap with vibrations is from one snapshot, so its difference from the gap at rest is noisy. A gap is at Γ. It passes over one filled level for every 20 anions, and up to as many empty ones that are spread over fewer than ten atoms. The optical permittivity is from r²SCAN in VASP.", "check_against_measurements": {"summary": "Barriers for holes were compared with 18 photoemission values from three groups, mostly of simple oxides on GaN. A change of insulator within one group's values was 0.63 eV off, against 1.03 eV for predicting no change, but among the metal oxides alone it was hardly better than predicting no change. Barriers for electrons failed the same check (1.6 eV off, no better than no change), and oxynitrides, the interface's own dipole and the other properties are unchecked.", "properties": {"barrier for holes": {"bar": "missed, with an error in a change of 0.63 eV, where 0.5 was allowed and predicting no change gives 1.03", "least_change_taken_as_resolved": "0.65 eV"}}, "failed": {"barrier for electrons": "an error in a change of 1.63 eV, against a bar of 0.50 and 1.60 for predicting no change"}}, "known_limit": "Against 12 measured cases on GaN and SiC, ten of this method's conduction edges were within about 0.8 eV, as often high as low. MgO's was about 3 eV too low, and that of an oxide of Al and Ti 1.5 eV too high. So a change in the barrier for electrons between insulators was no better than predicting none. Where our DFT code holds a lanthanide's 4f shell in the core, it uses pslibrary's PAW files with an added f projector. That projector was set by agreement with VASP, so a repeat in VASP isn't wholly independent.", "caveats": ["The learned potential treated Pr as La. DFT has Pr with its 4f shell in the core, so the edges leave out any 4f levels.", "By our own rule, a cell is partly crystallised if its cations' strongest Bragg peak is over half a perfect crystal's. Glassy ones have 0.15 to 0.4 of it, and some lie between.", "The hybrid's gaps of these glasses can miss those of real films by about 2 eV either way. Silica's is 9.9 eV against a measured 8.9 (Afanas'ev and Stesmans, 2000), and MgO's barriers on GaN are 2.3 eV for holes and 0.1 for electrons, against a measured 1.2 and 2.8 (Supardan and colleagues, 2019)."], "quench_ps": 14.1, "partly_crystallised": false, "density_g_cm3": 5.645, "optical_permittivity_zz": 3.781, "gap_ev": {"r2scan": 3.725, "hse06": 4.666, "dielectric_dependent_pbe0": 5.529, "dielectric_dependent_pbe0_with_vibrations": 5.08}, "cations": {"Al": {"anions_around": 4.0, "median_bond_angstrom": 1.766}, "Pr": {"anions_around": 6.75, "median_bond_angstrom": 2.457}}, "largest_force_left_ev_angstrom": 0.057, "structure_from_learned_potential": {"lattice_angstrom": [[11.632, 0.0, 0.0], [0.0, 11.632, 0.0], [0.0, 0.0, 11.632]], "sites_fractional": [["O", 0.1744, 0.9935, 0.298], ["Al", 0.4066, 0.2229, 0.8889], ["Pr", 0.053, 0.6535, 0.7612], ["O", 0.4925, 0.4583, 0.2289], ["Al", 0.554, 0.8119, 0.5843], ["O", 0.5454, 0.5015, 0.4748], ["Pr", 0.1514, 0.4455, 0.5509], ["Al", 0.1661, 0.4668, 0.2812], ["O", 0.6302, 0.686, 0.354], ["Pr", 0.3565, 0.7548, 0.7642], ["Pr", 0.6926, 0.8821, 0.3133], ["O", 0.0476, 0.1777, 0.3323], ["O", 0.8047, 0.0538, 0.2754], ["O", 0.3398, 0.3145, 0.7888], ["O", 0.2543, 0.882, 0.0996], ["Pr", 0.4412, 0.6342, 0.3144], ["O", 0.9144, 0.0974, 0.8815], ["O", 0.0425, 0.663, 0.5248], ["Pr", 0.9379, 0.1254, 0.6802], ["O", 0.1923, 0.7608, 0.8761], ["O", 0.481, 0.1214, 0.7895], ["Pr", 0.8458, 0.4253, 0.6372], ["O", 0.0481, 0.4397, 0.7126], ["O", 0.488, 0.6176, 0.8341], ["O", 0.8637, 0.6422, 0.6998], ["O", 0.3929, 0.156, 0.2503], ["O", 0.0477, 0.0818, 0.084], ["O", 0.0273, 0.3015, 0.0054], ["O", 0.3854, 0.9117, 0.8933], ["Pr", 0.635, 0.0873, 0.6186], ["Pr", 0.1771, 0.6613, 0.0569], ["Pr", 0.8239, 0.9095, 0.9306], ["O", 0.0774, 0.5327, 0.1796], ["O", 0.2532, 0.3503, 0.2553], ["O", 0.5452, 0.8966, 0.7149], ["O", 0.2506, 0.1333, 0.4649], ["Pr", 0.2043, 0.1825, 0.1666], ["O", 0.2482, 0.5563, 0.3769], ["Pr", 0.9571, 0.63, 0.3352], ["Pr", 0.4606, 0.8337, 0.0715], ["O", 0.8528, 0.3137, 0.2887], ["O", 0.5781, 0.9243, 0.4847], ["O", 0.765, 0.2286, 0.6925], ["Pr", 0.4508, 0.4872, 0.6586], ["Al", 0.9499, 0.1713, 0.0097], ["O", 0.247, 0.5976, 0.661], ["Pr", 0.8777, 0.8073, 0.5766], ["Pr", 0.1617, 0.3848, 0.8817], ["Al", 0.7454, 0.7045, 0.0941], ["O", 0.7946, 0.7038, 0.9506], ["Pr", 0.5355, 0.1339, 0.115], ["Pr", 0.9079, 0.4735, 0.0341], ["O", 0.258, 0.8895, 0.6175], ["Pr", 0.4053, 0.0074, 0.3864], ["O", 0.8308, 0.4397, 0.8477], ["O", 0.6384, 0.2422, 0.2405], ["Pr", 0.1599, 0.9574, 0.9316], ["Pr", 0.7022, 0.3007, 0.8824], ["O", 0.6922, 0.4433, 0.0451], ["O", 0.0505, 0.0001, 0.5236], ["O", 0.3322, 0.358, 0.5504], ["O", 0.957, 0.2853, 0.5339], ["Pr", 0.6912, 0.4526, 0.2464], ["Al", 0.1268, 0.9527, 0.6486], ["O", 0.2809, 0.491, 0.9832], ["O", 0.4851, 0.1583, 0.5087], ["Al", 0.5086, 0.9783, 0.8401], ["O", 0.4332, 0.7234, 0.5638], ["Pr", 0.4234, 0.3197, 0.3696], ["Al", 0.6614, 0.6044, 0.4778], ["Pr", 0.4722, 0.5067, 0.0255], ["Al", 0.1218, 0.0776, 0.4151], ["Al", 0.2186, 0.8601, 0.2426], ["Pr", 0.2263, 0.7314, 0.4935], ["O", 0.5239, 0.9562, 0.2188], ["O", 0.8754, 0.8152, 0.3738], ["O", 0.9945, 0.8711, 0.0099], ["O", 0.099, 0.7709, 0.255], ["Al", 0.7842, 0.1934, 0.2249], ["O", 0.6667, 0.709, 0.5927], ["O", 0.5154, 0.2883, 0.9682], ["Pr", 0.3211, 0.1713, 0.6412], ["O", 0.1502, 0.0774, 0.7335], ["O", 0.8126, 0.1958, 0.073], ["O", 0.3684, 0.6626, 0.1264], ["O", 0.793, 0.5333, 0.4566], ["Al", 0.9699, 0.296, 0.3826], ["O", 0.3324, 0.8177, 0.3319], ["O", 0.6293, 0.4352, 0.7289], ["O", 0.3142, 0.1583, 0.9892], ["O", 0.0528, 0.5555, 0.9328], ["Pr", 0.9646, 0.9351, 0.2068], ["O", 0.023, 0.8666, 0.718], ["O", 0.6093, 0.981, 0.952], ["Pr", 0.6978, 0.6114, 0.8067], ["O", 0.7813, 0.8506, 0.1278], ["O", 0.5965, 0.6841, 0.1025], ["O", 0.0506, 0.4261, 0.3755], ["O", 0.8017, 0.9832, 0.6444], ["O", 0.8248, 0.6053, 0.1789]]}, "structure_after_r2scan": {"lattice_angstrom": [[11.686, -0.076, -0.022], [-0.076, 11.323, 0.226], [-0.022, 0.226, 11.63]], "sites_fractional": [["O", 0.1791, 0.9961, 0.2958], ["Al", 0.3965, 0.2255, 0.8864], ["Pr", 0.0564, 0.6521, 0.7587], ["O", 0.4917, 0.4533, 0.2314], ["Al", 0.5554, 0.8112, 0.5875], ["O", 0.5401, 0.4995, 0.475], ["Pr", 0.1454, 0.4458, 0.5563], ["Al", 0.1674, 0.4727, 0.2816], ["O", 0.6348, 0.6868, 0.3541], ["Pr", 0.3551, 0.7572, 0.7663], ["Pr", 0.6962, 0.8878, 0.3172], ["O", 0.0531, 0.1833, 0.3277], ["O", 0.82, 0.0527, 0.2716], ["O", 0.3388, 0.3236, 0.7819], ["O", 0.2525, 0.8861, 0.0993], ["Pr", 0.4461, 0.6339, 0.311], ["O", 0.9373, 0.0929, 0.8792], ["O", 0.0468, 0.6495, 0.5259], ["Pr", 0.9377, 0.1164, 0.6735], ["O", 0.188, 0.7711, 0.8692], ["O", 0.4777, 0.1276, 0.7885], ["Pr", 0.8476, 0.4211, 0.6456], ["O", 0.0436, 0.4265, 0.7198], ["O", 0.4913, 0.6177, 0.832], ["O", 0.8652, 0.6354, 0.6986], ["O", 0.3951, 0.1605, 0.242], ["O", 0.046, 0.0751, 0.0873], ["O", 0.0375, 0.3013, 0.0174], ["O", 0.391, 0.9113, 0.8964], ["Pr", 0.6326, 0.089, 0.62], ["Pr", 0.1732, 0.6665, 0.0512], ["Pr", 0.8229, 0.9139, 0.9422], ["O", 0.0733, 0.5385, 0.1818], ["O", 0.2475, 0.3543, 0.2467], ["O", 0.5459, 0.901, 0.7157], ["O", 0.257, 0.1367, 0.4585], ["Pr", 0.2021, 0.183, 0.162], ["O", 0.2592, 0.5519, 0.3785], ["Pr", 0.9537, 0.6218, 0.3368], ["Pr", 0.456, 0.8392, 0.0763], ["O", 0.8657, 0.3231, 0.2739], ["O", 0.5785, 0.9269, 0.4835], ["O", 0.7662, 0.2226, 0.7022], ["Pr", 0.4461, 0.4896, 0.66], ["Al", 0.9572, 0.1707, 0.0068], ["O", 0.2444, 0.5977, 0.6673], ["Pr", 0.8776, 0.8024, 0.5744], ["Pr", 0.1643, 0.3842, 0.8838], ["Al", 0.7375, 0.7033, 0.0975], ["O", 0.7762, 0.7139, 0.9509], ["Pr", 0.5464, 0.1424, 0.1215], ["Pr", 0.9083, 0.4653, 0.041], ["O", 0.2596, 0.8874, 0.6122], ["Pr", 0.4088, 0.0102, 0.3847], ["O", 0.8272, 0.4381, 0.8545], ["O", 0.6564, 0.2383, 0.2434], ["Pr", 0.1515, 0.9678, 0.9301], ["Pr", 0.6911, 0.2991, 0.8832], ["O", 0.6844, 0.4434, 0.0439], ["O", 0.0528, 0.0002, 0.5191], ["O", 0.3226, 0.3598, 0.5524], ["O", 0.9538, 0.2809, 0.5312], ["Pr", 0.6883, 0.4502, 0.2492], ["Al", 0.129, 0.949, 0.6439], ["O", 0.2805, 0.5058, 0.9733], ["O", 0.484, 0.1618, 0.5081], ["Al", 0.5122, 0.9819, 0.8418], ["O", 0.4339, 0.7194, 0.5718], ["Pr", 0.4053, 0.3232, 0.3727], ["Al", 0.6604, 0.6, 0.4797], ["Pr", 0.4701, 0.5118, 0.0286], ["Al", 0.1277, 0.08, 0.4109], ["Al", 0.2222, 0.8599, 0.2437], ["Pr", 0.2297, 0.7279, 0.491], ["O", 0.5281, 0.9571, 0.2201], ["O", 0.8758, 0.8085, 0.3743], ["O", 0.9971, 0.8568, 0.0177], ["O", 0.1048, 0.7671, 0.2708], ["Al", 0.7995, 0.1952, 0.2174], ["O", 0.6672, 0.7058, 0.5941], ["O", 0.5009, 0.287, 0.9732], ["Pr", 0.3228, 0.1709, 0.641], ["O", 0.1532, 0.0745, 0.7269], ["O", 0.8182, 0.1994, 0.0624], ["O", 0.3622, 0.6633, 0.1282], ["O", 0.7901, 0.5254, 0.4604], ["Al", 0.9729, 0.2977, 0.38], ["O", 0.3377, 0.818, 0.3323], ["O", 0.6261, 0.4299, 0.7307], ["O", 0.2806, 0.1665, 0.9681], ["O", 0.0479, 0.555, 0.9334], ["Pr", 0.9691, 0.9226, 0.2093], ["O", 0.0191, 0.8636, 0.7103], ["O", 0.6136, 0.9948, 0.9521], ["Pr", 0.6988, 0.6074, 0.8075], ["O", 0.7786, 0.8508, 0.1332], ["O", 0.5889, 0.6823, 0.1111], ["O", 0.0544, 0.4306, 0.3795], ["O", 0.7988, 0.9792, 0.6319], ["O", 0.8221, 0.6005, 0.1779]]}, "run_times": ["r²SCAN and HSE06 on the channel's crystal in our DFT code (4 atoms): 11 s on 16 vCPUs (Intel Xeon).", "melt, quench and vibrations of the glass with PET-MAD, 6 runs (100 atoms): 1,704 to 2,248 s each on 4 vCPUs (AMD EPYC).", "r²SCAN relaxation of the glass in our DFT code, 6 runs (100 atoms): 174 to 504 s each on 16 vCPUs (AMD EPYC).", "levels of the glass in our DFT code, once with HSE06 and twice with dielectric-dependent PBE0, 6 runs (100 atoms): 369 to 970 s each on 16 vCPUs (AMD EPYC, Intel Xeon).", "melt and quench of the insulator on the channel with PET-MAD, 10 runs (277 atoms): 796 to 1,995 s each on 16 vCPUs (AMD EPYC).", "r²SCAN relaxation of the stack in our DFT code, 10 runs (367 atoms): 469 to 1,145 s each on 16 vCPUs (Intel Xeon)."]}